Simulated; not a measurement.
{"formula": "RuGa", "space_group": "Pm-3m", "property": "surface energy and work function", "of": {"face": "(1 0 0)", "termination": "half a plane of Ga, with Ru at 1.50 Å beneath it as cut"}, "method": {"name": "r²SCAN on a slab", "program": "dft", "known_error": "In our r²SCAN tests, work functions were 0.2 eV too low on average and up to 0.7 (37 faces of 16 crystals), and five elements' mean surface energies within 21% of measurement; compounds' are untested."}, "notes": ["The surface stress is rough: in our test on one face of a metal, it went from 0.8 to 1.9 N/m with the mesh and the thickness.", "The cut leaves half of one plane on each side, and a face that ends in a whole plane can have very different values.", "The cut breaks 44.5 Ru–Ga (2.60 Å), 33.4 Ga–Ga (3.00 Å) and 11.1 Ru–Ru (3.00 Å) bonds per nm², for the two new faces together.", "The slab is bare and stoichiometric. A learned potential (PET-OMat) chose its cut and starting positions, from which r²SCAN relaxed it. A reconstruction may have been missed, and no other thickness was tried."], "caution": "The crystal's structure or ground state is in some doubt; see the notes after the results.", "structure": {"cell": {"a": 2.998}, "sites": [["Ru", "1a", 0, 0, 0], ["Ga", "1b", 0.5, 0.5, 0.5]], "relaxed_in": "r²SCAN", "starting_structure": "a measured one from the Crystallography Open Database", "slab": {"atoms": 20, "thickness_A": 15.0, "surface_cell": {"a": 4.24, "b": 4.24, "gamma": 90.0}}}, "values": {"surface_energy_J_per_m2": 2.42, "work_function_eV": 4.6, "tensile_surface_stress_averaged_over_directions_N_per_m": 0.3, "outer_atoms_move_out_from_slab_middle_A": {"Ga": -0.25}}, "ground_state": {"method": "r²SCAN", "program": "dft", "energy_above_hull_meV_per_atom": 5, "magnetic_order": "none"}, "notes_on_the_results": {"notes": ["Another cut of this face gives 2.5 J/m², as the mean of its two sides.", "The remaining notes are on the crystal's structure and ground state.", "Learned potentials relaxed some other structures of this formula and put them higher, and DFT didn't calculate them, so one may still be lower."]}, "run_times": {"this_property": ["The learned potential PET-OMat, first guess at the structure, which DFT may not use (2 atoms): 6 s on 4 vCPUs (Intel Xeon).", "The learned potential PET-OMat, screening and relaxations of candidate slabs, 3 runs (at most 112 atoms): from 24 s (1 face) to 66 s (7 faces) on 16 vCPUs, summing to 1.9 min.", "r²SCAN relaxation in a fixed cell (14 atoms, 117 k-points, cell with vacuum, 4 steps): 37 s on 4 vCPUs (Intel Xeon 6975P-C).", "r²SCAN relaxation in a fixed cell, 4 runs (cell with vacuum): from 12 s (20 atoms, 81 k-points, 4 steps) to 43 s (20 atoms, 81 k-points, 5 steps) on 16 vCPUs (AMD EPYC), summing to 1.8 min.", "r²SCAN single point, 5 runs: from 16 s (2 atoms, 7,657 k-points) to 48 s (4 atoms, 3,952 k-points) on 4 vCPUs (AMD EPYC), summing to 2.5 min.", "r²SCAN single point, 4 runs (cell with vacuum): from 19 s (20 atoms, 169 k-points) to 61 s (36 atoms, 104 k-points) on 16 vCPUs (AMD EPYC), summing to 2.3 min.", "Together these used 1.8 vCPU-hours.", "These runs were for 5 cuts of its faces together."]}}